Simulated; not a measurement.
{"formula": "GeO2", "space_group": "P4_2/mnm", "property": "point defect", "of": {"defect": "F on O's site"}, "method": {"name": "r²SCAN supercell at one k-point, searched from several starting structures in PBEsol, corrected for its size, and set against HSE06's band edges, with the energies of the states that are stable or nearly so from a larger supercell of 234 atoms", "program": "VASP 6.6.1, with our DFT code for the band edges and the permittivity, and pydefect 0.10.1 for the correction", "known_error": "Twenty donors' levels were 0.15 eV from measured ones on average, but the seven deeper than 0.1 eV were 0.4 off and the worst 1.4; formation energies were 0.5 eV off for Schottky and Frenkel pairs, nearly all in halides, and a like calculation of neutral oxygen vacancies was 0.8 eV off; those tests had no larger supercell."}, "notes": ["Charges from +1 to −1 were calculated, in a supercell of 96 atoms whose images lie 10.5 Å apart. There, at one mean-value k-point, away from Γ, VASP relaxed eight defect structures with PBEsol, and then, with r²SCAN, the best at each charge that the defect held. A relaxation stops, often at its first step in the second functional, once it is predicted to gain under 4 meV more in the first or 8 meV in the second, and that gain is counted. One that runs out of steps may have up to 50 meV left. The size correction (after Kumagai and Oba) uses a static permittivity of 10.4 to 14.1 by axis.", "A DX centre isn't ruled out, since the search has missed that deep state of charge −1 in other such donors. Only the nearest neighbours are listed, so longer bonds may be left out. HSE06 often makes so wide a gap too narrow, by a few tenths of an eV or, in the widest, by over 2 eV, so levels may lie further from one edge or both than is given, and one just inside the true gap may be missed. The edges' error also passes into the formation energies of charged states, and of those with a shallow or localised carrier.", "The remaining notes are on the crystal's structure and ground state.", "The gap in r²SCAN is typically 20 to 30% too narrow, by our tests."], "values": {"host_band_gap_eV": 3.73, "stable_charges": [1, 0], "further_charges_may_be_stable": true, "transition_levels": [{"charges": "+1/0", "above_valence_band_eV": 3.71, "below_conduction_band_eV": 0.02, "kind": "shallow donor"}], "formation_energy_with_fermi_level_at_valence_band_top_eV": {"+1": -2.2, "0": 1.52}, "formation_energy_with_fermi_level_in_mid_gap_eV": -0.33, "growth_for_these_energies": {"favours_the_defect": "most", "chemical_potentials_from_elements_at_0_K_eV": {"F": -3.28, "O": -2.73}, "in_equilibrium_with": ["elemental Ge", "solid Ge₅F₁₂ from the Materials Project"]}}, "structure": {"cell": {"a": 4.411, "c": 2.87}, "sites": [["Ge", "2a", 0, 0, 0], ["O", "4f", 0.306, 0.306, 0]], "relaxed_in": "r²SCAN", "starting_structure": "a measured one from the Crystallography Open Database"}, "ground_state": {"method": "r²SCAN", "program": "our DFT code", "energy_above_hull_meV_per_atom": 0, "magnetic_order": "none"}, "notes_on_the_results": {"notes": ["Aligned by the mean electrostatic potential, HSE06's valence-band top lies 0.93 eV below r²SCAN's, and its conduction-band bottom 0.32 eV above r²SCAN's, whose gap is 2.48 eV with the supercell's settings. Unless it is said below, a deep level stays put while those edges move, so its depth changes by that edge's shift.", "With r²SCAN, VASP also relaxed the states that are stable or nearly so in a larger supercell, of 234 atoms whose images lie 13.5 Å apart, and corrected them likewise. That changed their energies by −0.03 eV at +1. The results include those changes, while the structures and any other state's energy are the first cell's. Counting from the valence-band top, the first cell alone gave (+1/0) shallow, about 0.022 eV from the conduction-band bottom by a hydrogen-like model.", "The level (+1/0) is shallow: no deeper state of its electron was found by a search that began in PBEsol, and a hydrogen-like model with a calculated band mass of 0.27 free-electron masses binds it by roughly 0.022 eV.", "At a charge of +1, it has 3 Ge at 2.01 to 2.05 Å and 1 O at 2.41 Å, where O had 3 Ge at 1.88 to 1.91 Å and 1 O at 2.42 Å.", "F₂ and O₂ are taken as no richer than at 1000 K and 1 bar, and all else is at 0 K. With the Fermi level less than 2.20 eV above the valence-band top its energy is below zero, so it would form until it had pushed the Fermi level back."]}, "run_times": {"this_property": ["Our DFT code, r²SCAN single point (6 atoms, 160 k-points): 4 s on 4 vCPUs (AMD EPYC).", "Our DFT code, HSE06 single point (6 atoms, 200 k-points): 10 s on 16 vCPUs (AMD EPYC).", "Our DFT code, r²SCAN single point with band energies (6 atoms, 490 k-points, bands at 4 k-points): 6 s on 4 vCPUs (AMD EPYC).", "Our DFT code, r²SCAN DFPT Γ-point phonons, permittivity and Born charges with their ground state (6 atoms, 250 k-points, 250-point k-mesh for the density and further k-points of its own for the field's response): 24 s on 4 vCPUs (AMD EPYC).", "pydefect, finite-size charge corrections, 10 runs: 2 to 4 s each on 4 vCPUs (AMD EPYC), summing to 24 s.", "Its runs, timed or not, include those on the perfect crystal, and any on an element, but not those behind its hull of competing phases."]}}